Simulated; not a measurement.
{"step": "Si2H6* + Cl* → SiH3SiH2* + HCl*", "face": "C54-TiSi₂(131)", "about": "Part of a network of reactions for the thermal atomic layer deposition of TiSi2 on itself. The slab was cut from the crystal at rev-vdW-DF2's lattice (a = 4.805, b = 8.267, c = 8.541 Å), and is 7.5 Å thick, with its lowest 50% of atoms held and Si and Ti outermost. In rev-vdW-DF2 its surface energy is 10% above that of the lowest face that was tried, (111), at chemical potentials midway between those of the film's equilibria with its two neighbouring solids. In rev-vdW-DF2's tests of this slab with Cl, CO and an adatom, a finer k-mesh than the energies' moved an energy of adsorption by up to 0.01 eV (0.8%), a wider cell (where the site was the same) by 0.008 eV (0.5%), and more held layers by 0.01 eV (0.7%), where the percentages are of those energies' mean size. By rev-vdW-DF2's static energies this ending would take up more Si even at the film's Si-poor limit, so a lone fragment here binds to a face that would probably be partly covered. The film is taken to be this form of the crystal, though it may grow in another, or be amorphous.", "method": "Plane-wave PAW DFT in our DFT code. rev-vdW-DF2 made the structures and vibrations, from starts that learned potentials proposed, and r²SCAN+rVV10, optB88-vdW and RPBE are single points on those structures. optB88-vdW is close kin to rev-vdW-DF2, so their agreement shows little, and RPBE has no dispersion, so it binds large fragments too weakly. A star marks what is adsorbed. Each fragment is alone in its cell on a clean face, where a film that grows is crowded and rough. Energies are electronic, with no zero-point energy unless they say so. The slab is Ti24Si48, with its lowest 36 atoms held, in a cell of 1.11 nm² by 25 Å, with a dipole correction. Its k-mesh is 2×2 shifted for structures and 3×3 shifted for energies, which are extrapolated from a Gaussian smearing of 0.2 eV. Each energy had a search for lower electronic states. rev-vdW-DF2's also tested for a magnet, and the other methods have spin only where it found one. Wavenumbers are with the slab held still, so by the reduced mass the stretch of a bond to one of its atoms is too low, by up to about half where that atom is much the lighter. Reactants and products are each at their lowest found, and apart, from runs that aren't among those timed here. For a metal complex that any cycle doses, a whole silane, H2, O2, O3 and N2O, that is only among the forms in which it lands from the gas. Atoms count as bonded within 1.22 times the sum of their covalent radii plus 0.1 Å, and hollows of different stacking aren't told apart.", "search": "The learned potential PET-MAD began 36 scans and 80 guesses with the bonds half made, and refined the lowest, which it also tried at 24 other places. Another learned potential climbed from 32 copies of the lowest tops. DFT tried 1 of the lowest paths, and a lower one may exist. Moves between sites and conformers are taken to be faster than the step. One calculator jumped between all these structures, which is the likely cause of any warning on its trajectory's energy.", "known_errors": ["Against 15 barriers of small molecules on Ru, Rh, Ir and NiAl, derived from measurements (three are those of functionals that match molecular beams, one of them RPBE), the mean absolute error was 0.41 eV (46% of the mean size) in rev-vdW-DF2, 0.50 (55%) in r²SCAN+rVV10, 0.35 (39%) in optB88-vdW and 0.16 (18%) in RPBE. On average rev-vdW-DF2 put the 7 from the gas 0.56 eV (77%) too low, the 5 splittings on the surface 0.29 eV (31%) too low and the 3 recombinations 0.28 eV (22%) too high. In rev-vdW-DF2, 29 differences between them of over 0.2 eV (0.87 on average) were 58% off, and 86% had the right sign. So rev-vdW-DF2 missed our pass mark (0.2 eV and 25%, with differences under 50% off and 85% right in sign). RPBE met it. Trends between faces are barely tested. No measured case had a halogen, a precursor or a large ligand, or was on Mo or a silicide.", "A random 162 steps were searched again on PET-MAD alone, about three times as hard and from another seed. In rev-vdW-DF2 its top was over 0.1 eV lower (about 14% of a typical barrier) in 24, and that much higher in 11. Only 10 of the lower ones were converged saddles that lead to the products, and those were at most 0.5 eV lower.", "As a test of the program alone, VASP made r²SCAN+rVV10 single points on the same structures for 1099 steps of smaller fragments without spin. Its barriers differed from our DFT code's by a mean 0.004 eV (0.6% of their mean size), and by at most 0.03."], "outcome": "On the lowest proposed path DFT couldn't converge this step's saddle, so the barrier is only an estimate, which may be too high or too low. The top is no stationary point: DFT relaxed it with its reacting coordinates held where PET-MAD's path was highest, and with springs on any other bond within the adsorbate that was about to part. Its distances from the slab were held too, as a first relaxation slid away from that point or was otherwise unsound. ", "in_rev-vdW-DF2": {"apart": {"Si2H6*": "Si to 1 Si and 2 Ti; H to 1 Ti (×3); Si to 1 Ti", "Cl*": "Cl to 1 Ti", "SiH3SiH2*": "Si to 3 Si and 2 Ti; H to 1 Ti (×3); Si to 2 Ti"}, "at_the_top": {"bonds_to_the_slab_Å": {"Si1–Ti(s)": [2.67], "H3–Ti(s)": [1.99], "Si5–Ti(s)": [2.67, 2.76], "Si5–Si(s)": [2.9], "H7–Ti(s)": [1.93], "Cl9–Ti(s)": [2.81]}, "own_bonds_Å": {"Si1–H2": 1.5, "Si1–H3": 1.57, "Si1–H4": 1.55, "Si1–Si5": 2.39, "Si5–H6": 1.51, "Si5–H7": 1.6, "H8–Cl9": 1.35}, "bader_charge_e": -0.84, "bader_charges_e": {"Si1": 1.55, "H2": -0.62, "H3": -0.65, "H4": -0.66, "Si5": 0.97, "H6": -0.63, "H7": -0.63, "H8": 0.2, "Cl9": -0.39}, "work_function_eV": {"clean": 4.38, "with_it": 4.52}, "d_band_centre_of_the_bonded_atoms_when_clean_eV": 1.04, "largest_move_of_a_slab_atom_Å": 0.24, "wavenumbers_cm-1": "186i 105i 71 86 110 139 148 180 226 292 304 351 360 484 531 589 668 791 913 1118 1168 1498 1682 1821 2007 2028 2121", "structure_Å": "Si1 0.00 0.00 2.35; H2 -0.49 0.32 3.73; H3 -1.03 0.78 1.47; H4 -0.64 -1.38 2.03; Si5 2.26 0.59 1.85; H6 3.01 0.51 3.17; H7 2.79 -0.82 1.29; H8 2.47 2.68 2.39; Cl9 2.97 3.93 2.51; Ti(s) -1.23 -0.62 0.06; Si(s) 0.86 0.67 -0.68; Ti(s) 3.32 -0.38 -0.51; Ti(s) 2.43 2.59 0.09"}}, "notes": ["HCl* has no energy, as it relaxed to Cl* + H*."], "run_times": ["a search for a fragment's poses with the learned potential PET-MAD (80 atoms): 835 s on 16 vCPUs (Intel Xeon).", "a search for a step's saddles with the learned potential PET-MAD (81 atoms): 6,077 s on 16 vCPUs (Intel Xeon).", "rev-vdW-DF2 search for a saddle and its ends in our DFT code, with the learned potential PET-MAD choosing the steps (81 atoms): 710 s on 16 vCPUs (Intel Xeon).", "rev-vdW-DF2 relaxation of a slab in our DFT code (72 atoms): 31 s on 16 vCPUs (AMD EPYC).", "rev-vdW-DF2 single point on a slab in our DFT code, with a search for lower electronic states, 3 runs (72 to 81 atoms): 14 to 344 s each on 16 vCPUs (AMD EPYC).", "r²SCAN+rVV10 single point on a slab in our DFT code, with a search for lower electronic states, 2 runs (72 to 81 atoms): 79 to 104 s each on 16 vCPUs (AMD EPYC).", "optB88-vdW single point on a slab in our DFT code, with a search for lower electronic states, 2 runs (72 to 81 atoms): 31 to 32 s each on 16 vCPUs (AMD EPYC).", "RPBE single point on a slab in our DFT code, with a search for lower electronic states, 2 runs (72 to 81 atoms): 18 to 40 s each on 16 vCPUs (AMD EPYC, Intel Xeon).", "searches for saddles and their ends with a learned potential, and not DFT (81 atoms): 53 s on one shared H100.", "rev-vdW-DF2 relaxation of a held top in our DFT code, with the learned potential PET-MAD choosing the steps (81 atoms): 113 s on 16 vCPUs (Intel Xeon).", "rev-vdW-DF2 force constants of an adsorbate by finite differences in our DFT code, 2 runs (81 atoms): 266 to 748 s each on 16 vCPUs (AMD EPYC, Intel Xeon)."]}